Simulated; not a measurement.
{"film": "amorphous In–Ga–Zn oxide (In:Ga:Zn = 2:1:2)", "defect": "one added Cl", "series": "Added Cl atoms in amorphous In–Ga–Zn oxide (In:Ga:Zn = 2:1:2), from site to site", "method": "Plane-wave PAW DFT in our DFT code, at the one k-point (¼, ¼, ¼) and at the film's own fixed lattice. r²SCAN found the structures, with the middle of a smooth cutoff at 330 eV in the searches and then at 540 eV. HSE06, DD-PBE0 and HISS are single points at those structures, at 510 eV. DD-PBE0 has 1/ε∞ = 0.265 of exact exchange, by the film's calculated ε∞, and HISS is a double range-separated hybrid. An even number of electrons was relaxed without spin, and then tested for a lower magnetic state in r²SCAN, but not in the hybrids. \"HSE06, relaxed\" is no single point, but has each structure converged again in HSE06. At each charge DFT relaxed starting structures about the site. Where a first round of those gave a form of the wanted sort, with an even number of electrons, a learned potential proposed more. The lowest form of that sort was taken, which needn't be the lowest in the cell. Where hops were searched, it then settled, step by step, into any lower minimum that it reaches with its charge kept, either over less than 0.2 eV or, if that minimum is no hop away, by a way no higher than its lowest hop. The film wasn't annealed about it. Only the ion Cl⁻ was searched, between the film's atoms or in the place of an O that it pushes out. The first starts lay within about 3.5 Å of the chosen O, and were followed wherever they relaxed to. A formation energy has the Fermi level at the same method's conduction edge, counts Cl from ½Cl₂ at rest, and has Kumagai and Oba's correction for a charge's images. The edges are from a 2×2×2 mesh through Γ. Electrons that spread over more than a quarter of the atoms are the band's, and give no value. Atoms' charges and spins, lengths and harmonic wavenumbers are r²SCAN's, the last with all but the defect's own atoms held. A free energy adds the ideal gases, those atoms' modes and an O₂'s spin states, less the chosen O's three modes for each O of the film that those atoms include or replace, and no other change in the film's vibrations or edges. To see whether the glass itself had relaxed, each of r²SCAN's forms was undone and relaxed, which can miss a gain. A form one hop away wasn't, and may include one. It's the end of a hop that was recorded, and others may end lower. In, Ga and Zn count as bonded to O, F or N within 2.65, 2.35 and 2.5 Å, and to Cl within 0.35 more. Two anions are bonded within 2.1 Å, or 2.3 with Cl. A metal's count of O leaves out an added O₂. Its bond to O is broken or made if it passes that length by 0.15 Å on both sides. Coordinates are in Å from the middle of the defect's anions, or from the O that has most of a lone hole, as are a form's distances to the chosen site and to other forms. The film's change leaves out any atom that is added or taken out, with its bonds.", "film's_making": "The film is modelled by 7 cubic, periodic and stoichiometric cells of 161 atoms, with no surface and no hydrogen of their own. A learned potential cooled each from a melt, at 10 K/ps from 1,900 to 700 K, at no pressure. 1 more of this film's cells was dropped for beginning to crystallise. r²SCAN relaxed the cells to zero pressure, though a cube keeps a shear stress of about 1 GPa, and aged them: it put a vacancy (neutral, and +2) or a proton at each O, or a hydride beside each metal atom, relaxed, undid that and relaxed again, and kept any form that was over 0.04 eV lower with no O–O or metal–metal bond. A wider search can still find lower ones. A sputtered or ALD film isn't made so, and its structure may differ.", "known_errors": "At 30 sites of ten such defects in three compositions, r²SCAN's search was repeated with up to twice the starts and other random shakes. Of their 55 forms, 51 kept their energy within 0.05 eV. The other four differed by 0.3 to 0.5 eV (20 to 35% of r²SCAN's mean gap), two each way, so a search can miss a lower form. In cells four times as large, relaxed again in r²SCAN at the lower cutoff and with no new search, 55 formation energies moved by 0.13 eV, and 39 levels by 0.12 (root mean squares; both about 9% of that gap). Those of charged added O, of two holes and of two trapped electrons moved by up to 0.5. At the same structures, 16 r²SCAN levels differed in VASP by 0.04 eV, and 47 formation energies by 0.08 (root mean squares; 3 and 6% of that gap).", "lab_check": "No energy or level of this defect in an amorphous film was compared with a measurement, so those and their trends with composition are unchecked. In crystals, the enthalpies of making ZnCl₂, GaCl₃ and InCl₃ from their metals' oxides and Cl₂, with O₂ given off, were compared with measured ones, at 298 K and with r²SCAN's harmonic modes. HSE06's were 0.06 eV off for each Cl (a root mean square; 25% of these small enthalpies), within our bar of 0.2 eV, r²SCAN's 28%, DD-PBE0's 24% and HISS's 9%. HSE06's changes between metals were off by 12% of the measured changes, within our bar of 50%. None has dispersion, which would lower these open crystals, so errors may cancel there. HSE06's gap of amorphous InGaZnO₄ is 21% under measured ones, and DD-PBE0's and HISS's are 8 to 9% over.", "cell": {"atoms": "In28 Ga14 Zn28 O91", "side_Å": 12.69, "film's_density_g/cm³": 6.03}, "site": "cell 7, site 105, an O that was chosen at random, apart from its cell's others", "cell's_gap_eV": {"r²SCAN": 1.11, "HSE06": 2.23, "DD-PBE0": 3.07, "HISS": 3.14, "HSE06, relaxed": 2.27}, "calculated_static_permittivity_in_the_correction": 13.2, "charges": [{"charge": "−1", "starting_structures": "45", "it_is": "a chloride ion", "its_anions": [{"atom": "Cl", "its_metals_(and_how_many_O_each_has)": "Zn at 2.57 Å (4 O), In at 2.58 Å (5 O)", "Bader_charge_e": -0.7}], "from_the_chosen_site_Å": 3.55, "film's_change": {"furthest_move": "O by 0.78 Å", "move_over_0.5_Å": "1 O, 1 In and 1 Zn", "bonds_broken": "1 In–O", "bonds_made": "1 In–O and 1 Zn–O"}, "atoms_within_3.5_Å_xyz": "Cl 0.00 0.00 0.00; Zn -1.77 -1.04 -1.55; In -0.84 1.65 1.81; O -1.27 -2.57 -0.52; Zn -1.38 2.22 -1.53; In -1.01 -2.47 1.46; O 0.44 2.71 -1.49; O 0.22 0.25 3.16; Zn 3.05 -0.91 -0.11; O 2.48 0.01 -2.02; O -2.78 0.69 -1.41; O 1.00 2.59 1.68; O 2.80 -0.22 1.68; Ga 1.77 1.76 -2.28; Ga 1.56 -1.00 2.84; O -2.11 2.75 0.23", "its_own_atoms'_wavenumbers_cm⁻¹": [232, 162, 147], "formation_energy_eV": {"r²SCAN": -1.42, "HSE06": -1.27, "DD-PBE0": -1.67, "HISS": -1.84, "HSE06, relaxed": -1.3}, "of_which_the_images'_correction_in_r²SCAN_eV": 0.09, "to_add_for_a_free_energy_eV": {"against": "1 bar of Cl₂", "100 °C": 0.33}}], "note_on_the_runs": "A run of rough relaxations has up to four, with the time of all and the steps of the longest.", "run_times": ["rough r²SCAN relaxations of a search, in our DFT code, 13 runs (161 to 162 atoms): 80 to 612 s each on 4 vCPUs (AMD EPYC, Intel Xeon).", "relaxations with a learned potential, and not DFT (162 atoms): 8 s on one shared H100.", "r²SCAN relaxation and single point, in our DFT code, 2 runs (161 to 162 atoms): 156 to 364 s each on 8 vCPUs (AMD EPYC, Intel Xeon).", "single points in HSE06, DD-PBE0, HISS, with the search for lower states, in our DFT code (162 atoms): 48 s on one H100.", "HSE06 relaxation and single point, in our DFT code (162 atoms): 28 s on one H100.", "r²SCAN force constants by finite differences, in our DFT code, 2 runs (161 to 162 atoms): 175 to 587 s each on 8 vCPUs (AMD EPYC, Intel Xeon).", "the molecule Cl₂ in each method, with its modes, in our DFT code (2 atoms): 120 s on 8 vCPUs (AMD EPYC).", "rough r²SCAN relaxations of a search, in our DFT code (161 atoms): 15 s on one H100.", "r²SCAN relaxation and single point, in our DFT code (161 atoms): 20 s on one H200.", "single points in HSE06, DD-PBE0, HISS, with the search for lower states, in our DFT code (161 atoms): 41 s on one H200.", "HSE06 relaxation and single point, in our DFT code (161 atoms): 20 s on one H200.", "single points in r²SCAN, HSE06, DD-PBE0, HISS, with the search for lower states, in our DFT code (161 atoms): 128 s on one H200.", "single points in HSE06, with the search for lower states, in our DFT code (161 atoms): 36 s on one H200."]}